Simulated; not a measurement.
{"material": "amorphous Mo₆₄Nb₃₆", "family": "amorphous metals", "design": {"base": "Mo", "second": "Nb", "second_percent": 36, "third": null, "third_percent": 0, "fourth": null, "fourth_percent": 0}, "nominal_atomic_percent": {"Mo": 64.0, "Nb": 36.0}, "method": "The learned potential PET-MAD-S 1.6 cooled 6 melts of about 100 atoms (starting temperature 2100 to 2300 K) at 17 to 170 K/ps, with its pressure corrected to DFT's, to 45% of their starting temperature, and then to 300 K in a few ps. r²SCAN then relaxed each glass's atoms and volume at 0 K. So fast a quench leaves more disorder than a real glass has, and the composition may really crystallise or unmix. VASP then calculated the cells in r²SCAN at one k-point, without spin. A cell counts as relaxed if no force is over 0.15 eV/Å. For the moduli, our DFT code relaxed the atoms of each cell further, to a tolerance of 0.01 eV/Å, in r²SCAN at one k-point, at VASP's volume and with spin treated as in VASP. In the cells that gave moduli, atoms moved by up to 0.26 Å, so some of the moduli are of a slightly different structure from the other values'. Our DFT code then relaxed the atoms again under each of six strains, at ±1%. A cell gives no moduli if an atom then moves by over 0.15 Å. The cells that stay elastic may be stiffer than the others. A standard error from two or three cells can be far too small. One k-point is coarse for a metal, so a finer mesh could move the moduli either way. The moduli are Voigt's averages, an upper bound. Neighbours are counted within the mean of their solid-angle shells, and their means are over the atoms. The mean bond length is over all those pairs. The check against measurements used each kind of bond's median instead, and not this mean. The formation energy is from the elements' crystals and molecules, whose runs had their own cutoff and k-meshes, with no correction.", "check_against_measurements": {"summary": "Against measurements on amorphous metals, this method's mean error, and its root-mean-square error in a change, were: density 3% high and 9% (31 cases); Young's modulus 9% low and 17% (58 cases, and 2 with no value). Over amorphous materials of all sorts, they were 1% high and 2% for 50 bond lengths, and 1% high and 13% for 53 coordination numbers. No formation energy or thermal conductivity was compared. Magnetisations were compared almost only for alloys rich in Fe, Co and Ni. The spins start parallel, so a dilute alloy can keep a moment here and really be no ferromagnet, as Co₄₅Y₅₅ did, with 0.12 T. Moduli for which DFT relaxed the atoms under strain, as here, weren't compared with measurements. In those that were, a learned potential proposed how the atoms shift, which relaxes them less fully, and so gives stiffer values. So this record's method is probably further below measured moduli, on average, than that comparison shows.", "properties": {"density": {"bar": "missed, with an error in a change of 9%, against a bar of 5.5% and 80% for predicting no change", "least_change_taken_as_resolved": "10%"}, "Young's modulus": {"bar": "unchecked", "least_change_taken_as_resolved": "22%"}}}, "caution": "Some of these results are doubtful; see the notes after them.", "density_g_per_cm3": {"mean": 9.275, "standard_error": 0.002, "cells": 5}, "youngs_modulus_gpa": {"mean": 113.587, "standard_error": 2.844, "cells": 3}, "mean_coordination": {"mean": 12.88, "standard_error": 0.015, "cells": 5}, "mean_bond_length_angstrom": {"mean": 2.951, "standard_error": 0.0, "cells": 5}, "formation_energy_ev_per_atom": {"mean": 0.26, "standard_error": 0.006, "cells": 5}, "reuss_lower_bound_on_youngs_modulus_gpa": 105.791, "neighbours": {"Mo": {"Mo": {"number": 7.738, "median_distance_angstrom": 2.886}, "Nb": {"number": 4.925, "median_distance_angstrom": 2.953}}, "Nb": {"Mo": {"number": 8.756, "median_distance_angstrom": 2.953}, "Nb": {"number": 4.511, "median_distance_angstrom": 3.052}}}, "notes_on_the_results": {"remarks": ["3 of the 6 melts showed Bragg peaks at first, and ended amorphous only when cooled again, faster.", "1 of the 6 melts ended with crystallites or stacked layers, and is left out.", "Cell 5 gave no elastic constants. An atom moved by over 0.15 Å under a strain of 1%, which doesn't count as elastic.", "Cell 6 gave no elastic constants. An atom moved by over 0.15 Å under a strain of 1%, which doesn't count as elastic."]}, "run_times": ["melt and quench on the learned potential PET-MAD-S 1.6, 6 runs (100 atoms): 4,388 to 8,503 s each on 4 vCPUs (AMD EPYC, Intel Xeon).", "tight r²SCAN relaxation in our DFT code, 5 runs (100 atoms): 35 to 80 s each on 16 vCPUs (AMD EPYC).", "r²SCAN relaxations in our DFT code at a strain of each sign, 20 runs (100 atoms): 67 to 164 s each on 16 vCPUs (AMD EPYC, Intel Xeon)."]}